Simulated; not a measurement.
{"formula": "BaPt4Ge12", "space_group": "Im-3", "property": "pair of antisites", "of": {"defect": "Ge and Pt on each other's sites", "charge": 0}, "method": {"name": "r²SCAN supercell, relaxed in a fixed cell", "program": "dft", "known_error": "It wasn't checked against measurement; in our tests larger cells changed it by up to 0.52 eV, and may change it by more where the two atoms aren't neighbours or leave their sites."}, "notes": ["Two nearby atoms of unlike elements, from among Ba, Ge and Pt, were exchanged in a supercell of 68 atoms that repeats every 12.3 Å, and all atoms were relaxed in the fixed cell.", "The values leave out spin–orbit coupling."], "structure": {"cell": {"a": 8.717}, "sites": [["Ba", "2a", 0, 0, 0], ["Pt", "8c", 0.25, 0.25, 0.25], ["Ge", "24g", 0, 0.1518, 0.3566]], "relaxed_in": "r²SCAN", "starting_structure": "a calculated one from the Materials Project"}, "values": {"energy_to_exchange_two_nearby_atoms_eV": 1.34}, "ground_state": {"method": "r²SCAN", "program": "dft", "energy_above_hull_meV_per_atom": 11, "magnetic_order": "none"}, "notes_on_the_results": {"notes": ["The cheapest pair is Ge–Pt (2.52 Å), whose exchange takes 1.34 eV.", "The mean distance to the atoms that were nearest to each site goes from 2.55 to 2.57 Å with Pt on Ge's site (3 Ge and 1 Pt, which end at 2.43 to 2.78 Å) and from 2.52 to 2.61 Å with Ge on Pt's site (1 Pt and 5 Ge). The only distance that shortens by 0.4 Å or more, to under 3.6 Å, is Ge–Pt, from 3.28 to 2.87 Å.", "A learned potential (PET-OMat) gave DFT its first guesses, and found no other low minimum by pushing the atoms around this pair, leaving aside any in which it goes back. Also relaxed: Ba–Pt (7.23 Å) from a pushed guess, 3.22 eV higher; Ba–Pt (3.77 Å), 4.08 eV higher; Ba–Pt (7.23 Å) from its first guess, 4.29 eV higher. Part of that comparison is only on the relaxation's coarser k-points. A further pair was relaxed only with that potential, which puts Ba–Ge (3.38 Å) higher, though it can misrank them."]}, "run_times": {"this_property": ["The learned potential PET-OMat, relaxations of a supercell with an antisite pair, 2 runs (68 atoms): 40 s (3 defect positions) and 89 s (1 defect position) on 16 vCPUs (AMD EPYC).", "r²SCAN relaxation in a fixed cell, 6 runs (68 atoms, 16 k-points): from 58 s (6 steps) to 10 min (13 steps) on 16 vCPUs (Intel Xeon), summing to 22 min.", "r²SCAN single point, 11 runs: from 13 s (17 atoms, 500 k-points) to 14 min (68 atoms, 5×5×5 k-mesh) on 16 vCPUs, summing to 34 min.", "r²SCAN single point (17 atoms, 4×4×4 k-mesh): 7 s on 4 vCPUs (AMD EPYC).", "Together these used 16 vCPU-hours.", "Its runs, timed or not, include those on the perfect crystal."]}}